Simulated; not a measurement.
{"formula": "Ag3ZnGaAl", "space_group": "P2_1/m", "property": "optical response and colour of a metal", "method": {"name": "r²SCAN", "program": "dft", "known_error": "In our tests on 21 metals, its reflectance near 633 nm missed the measured one by 4 percentage points in the median, but by 19 to 28 in copper, TiN and AuAl₂, and in an earlier test by 38 in VN."}, "notes": ["The spectrum is that of independent particles, without local fields or spin–orbit coupling. The free electrons' damping isn't calculated, but taken as 0.1 eV. The transitions between bands are smeared by 0.1 eV, and their lifetimes, which would smooth peaks and dips, are left out.", "A reflectance is a flat surface's at normal incidence, and the colour is that of its mirror reflection in daylight. They and ε are means over polarisations. The film is free-standing and has that mean ε, and the sunlight is AM1.5G. The sphere is far smaller than the wavelength, and a value for a range is a mean over photon energy.", "r²SCAN puts the filled d bands of Ag too high, so any transitions from them begin too low, in a true metal by some tenths of an eV.", "The lowest plasmon is taken as the first energy at which ε₁ rises through zero with an ε₂ under 2, or under 5 if that zero is sharp. The strongest peak of energy loss can lie far higher. Over 8 eV ε₁ often grazes zero, so the plasmon can be many eV wide, and another zero could have counted. Its energy hasn't been tested against measurement."], "structure": {"cell": {"a": 8.405, "b": 2.959, "c": 8.319, "beta": 108.71}, "sites": [["Ag", "2e", 0.1171, 0.25, 0.4392], ["Ag", "2e", 0.6309, 0.25, 0.957], ["Ag", "2e", 0.6313, 0.25, 0.3015], ["Zn", "2e", 0.6187, 0.25, 0.623], ["Ga", "2e", 0.1231, 0.25, 0.1204], ["Al", "2e", 0.1308, 0.25, 0.7912]], "relaxed_in": "r²SCAN", "starting_structure": "a calculated one from the Alexandria database"}, "values": {"unscreened_plasma_energy_of_free_electrons_eV": 6.47, "least_unscreened_plasma_energy_over_polarisations_eV": 5.59, "polarisation_of_plasmon_and_onset": "in the direction in which the crystal conducts best", "lowest_plasmon_eV": 9.95, "interband_onset_eV": null, "reflectance_percent": {"450 nm": 75, "550 nm": 79, "633 nm": 81, "650 nm": 81}, "permittivity_at_633_nm": {"ε1": -26, "ε2": 19}, "interband_ε2": {"0.5 eV": 161, "0.75 eV": 103, "1 eV": 62, "1.25 eV": 41, "1.5 eV": 30, "2 eV": 18, "3 eV": 9.1, "5 eV": 3.2}, "plasmonic_quality_−ε1/ε2_at_633_nm": 1.4, "colour_CIELAB": {"L*": 91, "a*": 0, "b*": 3, "C*": 3}, "sunlight_absorbed_by_an_opaque_piece_percent": 19, "daylight_through_a_10_nm_film_percent": 20, "width_of_hyperbolic_range_eV": 0.0, "absorption_of_a_small_sphere_in_water_um2_per_um3": {"400 to 700 nm": 10, "700 to 1350 nm": 1.8}, "mean_interband_ε2_from_800_to_2500_nm": 72}, "ground_state": {"method": "r²SCAN", "program": "dft", "energy_above_hull_meV_per_atom": 56, "magnetic_order": "none"}, "notes_on_the_results": {"notes": ["The free electrons' plasma energy is 6.47 eV (7.4 along b, 6.3 nearly perpendicular to the bc plane and 5.6 at 7° from c). The plasmon is given for light polarised in the direction in which the crystal conducts best. With the transitions between bands, the lowest plasmon lies at 9.95 eV, where that polarisation's ε₁ rises through zero and ε₂, with the free electrons' part, is 1.5.", "For light polarised in the direction in which the crystal conducts best, the ε₂ of the transitions between bands is already over 1 at 0.3 eV, the lowest energy that is looked at, so no onset is given. A clear window, in which it stays under 1 just above the plasmon, is looked for only where the plasmon lies under 5 eV.", "At 633 nm, by axis, ε is −28 + 22i at 49° from a, −28 + 12i along b and −21 + 23i at 30° from c. Depending on the polarisation, the reflectance runs from 76 to 87%, a contrast of 12 points by the unrounded values.", "The absorption of a small sphere of it in water has no strong, clear peak between 0.5 and 5 eV, but rises to 166 μm² per μm³ by 5 eV. The sphere's plasmon needs ε₁ near −3.5 and a small ε₂."]}, "run_times": {"this_property": ["r²SCAN single point with independent-particle optics (12 atoms, 320 k-points, 147 bands, k·p interpolation between the k-points): 74 s on 16 vCPUs (AMD EPYC)."]}}